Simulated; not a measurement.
{"formula": "BaCaI4", "space_group": "P2/m", "property": "relaxed structure and formation energy", "method": {"name": "r²SCAN+rVV10", "program": "our DFT code", "known_error": "On layered crystals in our tests, it missed measured formation enthalpies by 0.08 eV per atom and volumes by 1.9% on average. Its competing phases and elements may have used any of our builds. Put on one zero, their energies agreed within 0.13 meV per atom in nine of ten, but about one magnetic run in fifty ended in another state."}, "notes": ["A learned potential took the relaxation's first steps, and DFT finished it. No distortion of lower symmetry was looked for, except any that an order of spins or orbitals brings, so the crystal may be unstable against one.", "The values with spin–orbit coupling rest on a further run, with no atom moved. All the others leave it out. In our tests on six compounds, our DFT code and VASP differed by 0.01 eV per atom on average in the coupling's effect on the formation energy.", "The hull is built from a list of measured and predicted phases of these elements, in the same method. Most of those were relaxed by a learned potential and then loosely by DFT, which in a few left the potential's cell as it was.", "A label such as I1 counts that element's sites, in the structure's order.", "The formation energy is relative to bcc Ba, fcc Ca and solid I₂.", "The gap of a halide in r²SCAN+rVV10 is typically 25 to 35% too narrow, by our tests.", "With spin–orbit coupling a gap in r²SCAN+rVV10 is usually too narrow, so it needn't be nearer the real one than the gap without."], "values": {"formation_energy_eV_per_atom": -1.902, "energy_above_hull_meV_per_atom": 70, "cohesive_energy_eV_per_atom": 3.61, "band_gap_eV": 3.61, "gap_is_direct": false, "least_direct_gap_eV": 3.64, "density_g_per_cm3": 4.16, "volume_Å3_per_atom": 45.57, "magnetic_order": "none", "formation_energy_with_spin_orbit_eV_per_atom": -1.885, "band_gap_with_spin_orbit_eV": 3.37, "least_direct_gap_with_spin_orbit_eV": 3.4, "dimensions_of_bonding": 2, "is_polar": false, "nearest_neighbours_Å": {"Ca–I": 3.15, "Ba–I": 3.42}, "neighbours": {"Ba": "6 I (4 at 3.42 and 2 at 3.43 Å) [BaI₆ octahedron, angles 82 to 98°]", "Ca": "6 I (2 at 3.15 and 4 at 3.17 Å) [CaI₆ octahedron, angles 84 to 96°]", "I1": "2 Ca at 3.17 Å and 1 Ba at 3.43 Å", "I2": "1 Ca at 3.15 Å and 2 Ba at 3.42 Å"}, "lowest_mixture_of_other_formulas": [{"formula": "CaI2", "space_group": "P-3m1", "share_of_atoms": 0.5, "formation_energy_eV_per_atom": -1.849, "structure_is_from": "the Materials Project"}, {"formula": "BaI2", "space_group": "Pnma", "share_of_atoms": 0.5, "formation_energy_eV_per_atom": -2.096, "structure_is_from": "the Materials Project"}], "energy_above_that_mixture_meV_per_atom": 70}, "structure": {"cell": {"a": 6.923, "b": 4.719, "c": 8.372, "beta": 91.04}, "sites": [["Ba", "1a", 0, 0, 0], ["Ca", "1f", 0, 0.5, 0.5], ["I", "2m", 0.2491, 0, 0.3573], ["I", "2n", 0.2681, 0.5, 0.8079]], "relaxed_in": "r²SCAN+rVV10", "before_relaxation": {"source": "a calculated one from the Alexandria database", "space_group": "P2/m", "cell": {"a": 7.551, "b": 4.834, "c": 8.515, "beta": 90.81}, "sites": [["Ba", "1a", 0, 0, 0], ["Ca", "1f", 0, 0.5, 0.5], ["I", "2m", 0.2283, 0, 0.358], ["I", "2n", 0.2416, 0.5, 0.8073]]}}, "notes_on_the_results": {"notes": ["Through its 6 I, Ba shares edges with 2 Ba and 4 Ca. Through its 6 I, Ca shares edges with 4 Ba and 2 Ca.", "The strongest bonds, judged by their lengths, form layers, and the shortest contact between those is I–I at 4.18 Å.", "Another structure of this formula, one from the Materials Project in space group P2/c, lies 28 meV per atom below the crystal. That structure has a formation energy of −1.931 eV per atom and 43.6 Å³ per atom, and is listed with 12 atoms in its primitive cell. On its own mesh of k-points, that structure's gap is 4.2 eV in r²SCAN+rVV10.", "No moments survive from a start with parallel spins.", "The band gap is indirect, from Γ to the zone-boundary point k = (0, 0.5, 0.5). The least direct gap lies at Γ. Here k is in the reciprocal axes of the conventional cell."]}, "run_times": {"relaxation_and_ground_state": ["The learned potential PET-MAD, first guess at the structure, which DFT may not use (6 atoms): 15 s on 4 vCPUs (Intel Xeon).", "Our DFT code, r²SCAN+rVV10 single point, 2 runs (6 atoms): 6 s (24 k-points) and 14 s (32 k-points, spin-polarised) on 4 vCPUs (Intel Xeon).", "Our DFT code, r²SCAN+rVV10 relaxation (6 atoms, 32 k-points, 6 steps): 19 s on 4 vCPUs (Intel Xeon).", "Our DFT code, r²SCAN+rVV10 relaxation (6 atoms, 144 k-points, 2 steps): 9 s on 16 vCPUs (Intel Xeon).", "Our DFT code, r²SCAN+rVV10 single point with band energies (6 atoms, 48 k-points, bands at 96 k-points): 24 s on 16 vCPUs (Intel Xeon).", "Our DFT code, r²SCAN+rVV10 single point with band energies (6 atoms, 48 k-points, bands at 21 k-points): 13 s on 4 vCPUs (Intel Xeon).", "Our DFT code, r²SCAN+rVV10+SOC single point with band energies, 2 runs (6 atoms, 24 k-points): 7 s (bands at 12 k-points) and 8 s (with a search for the band edges over many further k-points) on 16 vCPUs.", "Together these used 17 vCPU-minutes."]}}